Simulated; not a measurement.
{"formula": "PuSF", "space_group": "P4/nmm", "property": "optical response and colour of a metal", "method": {"name": "r²SCAN", "program": "dft", "known_error": "In our tests on 21 metals, its reflectance near 633 nm missed the measured one by 4 percentage points in the median, but by 19 to 28 in copper, TiN and AuAl₂, and in an earlier test by 38 in VN."}, "notes": ["The spectrum is that of independent particles, without local fields or spin–orbit coupling. The free electrons' damping isn't calculated, but taken as 0.1 eV. The transitions between bands are smeared by 0.1 eV, and their lifetimes, which would smooth peaks and dips, are left out.", "A reflectance is a flat surface's at normal incidence, and the colour is that of its mirror reflection in daylight. They and ε are means over polarisations. The film is free-standing and has that mean ε, and the sunlight is AM1.5G. The sphere is far smaller than the wavelength, and a value for a range is a mean over photon energy.", "These are the figures of the magnetic order that is given, and can change much with that order. The plasma energy and colour can be far off if the moments are false. Correlation, which makes the electrons of a narrow f band heavier, is left out, so the real plasma energies are probably lower. r²SCAN misplaces the f levels of Pu, so the transitions from or to them are unreliable.", "The remaining notes are on the crystal's structure and ground state.", "A partly filled 5f shell has several states in r²SCAN, and a calculation can end in one that is up to 0.1 eV per atom above the lowest, with another gap and another ranking of the magnetic orders.", "r²SCAN puts the filled 5f levels of plutonium too high and the empty ones too low, which can close a gap, and then makes its magnetic order unreliable.", "Without a U, r²SCAN can turn an insulating oxide or halide with moments into a metal.", "r²SCAN can give a metal moments that are too large, or that the real one lacks, and can choose the wrong order."], "caution": "Some of these results are doubtful; see the notes after them.", "values": {"unscreened_plasma_energy_of_free_electrons_eV": null, "polarisation_of_plasmon_and_onset": "none, as they are those of the mean ε", "lowest_plasmon_eV": null, "interband_onset_eV": null, "reflectance_percent": {"450 nm": 19, "550 nm": 18, "633 nm": 18, "650 nm": 17}, "permittivity_at_633_nm": {"ε1": 5.8, "ε2": 1.2}, "interband_ε2": {"0.5 eV": 12, "0.75 eV": 6.6, "1 eV": 5.1, "1.25 eV": 2.0, "1.5 eV": 0.89, "2 eV": 1.3, "3 eV": 1.5, "5 eV": 5.0}, "colour_CIELAB": {"L*": 49, "a*": -1, "b*": -3, "C*": 3}, "sunlight_absorbed_by_an_opaque_piece_percent": 80, "daylight_through_a_10_nm_film_percent": 83, "width_of_hyperbolic_range_eV": 0.0, "absorption_of_a_small_sphere_in_water_um2_per_um3": {"400 to 700 nm": 3.5, "700 to 1350 nm": 5.8}, "mean_interband_ε2_from_800_to_2500_nm": 4.6}, "structure": {"origin_choice": 2, "cell": {"a": 3.913, "c": 6.913}, "sites": [["Pu", "2c", 0.25, 0.25, 0.2336], ["S", "2c", 0.25, 0.25, 0.6466], ["F", "2a", 0.75, 0.25, 0]], "relaxed_in": "r²SCAN", "starting_structure": "a calculated one from the Alexandria database"}, "ground_state": {"method": "r²SCAN", "program": "dft", "energy_above_hull_meV_per_atom": 0, "magnetic_order": "ferromagnetic", "kind_of_order_is_decided_in_this_method": false}, "notes_on_the_results": {"notes": ["In this method it is a semimetal, whose few free carriers depend on how the Fermi level is smeared. Their plasma energy comes out about 1.0 eV (1.2 across c and 0.1 along c), which is too rough to count as a value, and the plasmon gets none either.", "Up to 8 eV, the mean ε₂ of the transitions between bands has a local peak of 5.3 at 4.7 eV. It is already over 1 at 0.3 eV, the lowest energy that is looked at, so no onset is given. But it falls under 1 higher up. Counting only energies below 5 eV, it stays there longest from 1.42 eV, and that stretch ends at 1.92 eV.", "At 633 nm, depending on the polarisation, it reflects 17% across c and 19% along c, a contrast of 2 points.", "Between 0.5 and 5 eV, a small sphere of it in water absorbs with its most prominent peak at 1.08 eV, where its cross-section for each volume is 13 μm² per μm³ and ε is −0.60 + 3.9i for the polarisation that absorbs most. By 5 eV that cross-section has risen further, to 23. The sphere's plasmon needs ε₁ near −3.5 and a small ε₂.", "From 0.43 eV to 0.67 eV, ε₁ is negative for one polarisation and positive for another, and that is the widest of several such stretches. But to count as hyperbolic it has to be larger in size than ε₂ in both, and no such range is 0.05 eV wide. Within that stretch it comes nearest at 0.56 eV, where ε is −2.8 + 13i across c and 7.1 + 4.5i along c.", "The remaining notes are on the crystal's structure and ground state.", "The ground state's moments on plutonium are the spins alone, without the orbital moments that spin–orbit coupling brings. The real moments on plutonium, and their order, may be quite different, or they may vanish.", "The magnetic order is undecided, since the lowest states are too close to rank with confidence.", "Spin–orbit coupling takes the ground state's density of states at the Fermi level from 0.18 to 0.55 per eV per atom. So large a change may come from a sharp peak, and is then unreliable."]}, "run_times": {"this_property": ["r²SCAN single point with independent-particle optics (6 atoms, 1,024 k-points, 56 empty bands, k·p interpolation between the k-points, spin-polarised): 59 min on 4 vCPUs (Intel Xeon)."]}}